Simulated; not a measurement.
{"formula": "La2Tc2O7", "space_group": "Fd-3m", "property": "band gap", "method": {"name": "HSE06, without phonons or spin–orbit coupling", "program": "dft", "known_error": "In our one test on a magnet of a 4d or 5d metal HSE06's gap was about 2 eV wider than the measured one, and in 44 magnetic insulators of 3d metals it missed by 0.7 eV on average."}, "notes": ["Whether the gap is direct is judged in the zone of the magnetic cell, which is twice as large as the crystal's primitive cell and folds its bands.", "Excitations within a partly filled d shell can absorb light far below this gap.", "The remaining notes are on the crystal's structure and ground state.", "r²SCAN can choose the wrong magnetic order, or give one to a crystal that really has none."], "caution": "The crystal's structure or ground state is in some doubt; see the notes after the results.", "structure": {"origin_choice": 2, "cell": {"a": 10.553}, "sites": [["La", "16c", 0, 0, 0], ["Tc", "16d", 0.5, 0.5, 0.5], ["O", "8a", 0.125, 0.125, 0.125], ["O", "48f", 0.4229, 0.125, 0.125]], "relaxed_in": "r²SCAN", "starting_structure": "a calculated one from the Alexandria database"}, "values": {"band_gap_eV": 2.77, "gap_type": "indirect", "least_direct_gap_eV": 2.92}, "ground_state": {"method": "r²SCAN", "program": "dft", "energy_above_hull_meV_per_atom": 0, "band_gap_eV": 1.43, "magnetic_order": "antiferromagnetic"}, "notes_on_the_results": {"notes": ["The remaining notes are on the crystal's structure and ground state.", "In its magnetic order, a distortion shifts atoms by up to 0.03 Å, which is averaged out in the structure that is given."]}, "run_times": {"this_property": ["HSE06 single point with band energies (44 atoms, 18 k-points, bands at 6 k-points, spin-polarised): 73 s on 32 vCPUs (AMD EPYC)."]}}